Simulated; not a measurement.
{"property": "capture of carriers at a defect's level", "host": "4H-SiC", "formula": "SiC", "space_group": "P6_3mc", "defect": "Al on a site of C", "symbol": "Al_C", "level": "(0/-1)", "lies_on": "the hexagonal site of C", "series": ["Capture at the levels of Al_C in 4H-SiC", "Capture at the (0/-1) level of Al_C in 4H-SiC, alone and with a neighbouring defect", "Capture at the (0/-1) level of defects on a site of C in 4H-SiC", "Capture at the (0/-1) level of Al on a group-IV site, in several hosts"], "method": "Every value is calculated by DFT, and not measured, in our plane-wave PAW DFT code. Each is under its method's name: the screened hybrid HSE06; DD-r²SCAN, which is r²SCAN with a share of 1/ε∞ = 0.151 of unscreened exact exchange; the middle-range hybrid HISS; or plain r²SCAN, whose gap is too narrow. The cell has 160 sites, on r²SCAN's lattice, with a shifted 2×2×2 k-mesh and smooth cutoffs centred on 390 eV (HSE06, DD-r²SCAN, HISS and r²SCAN). Each charge's start came from a search of many sites, shapes and spins in r²SCAN and HSE06. HSE06 relaxed those starts. To find two states that a downhill path joins, one charge's structure is then given the other charge and relaxed. Each method relaxed both states at those spins, and followed each along the line through the minima, with closed shells kept unpolarised. Lower electronic states were searched for at both minima's structures, and not at the other points. The points take a looser SCF tolerance than the default, which moved a test's energy by under 0.2 meV. Where the carrier leaves its orbital on the defect, the difference of the two curves is extended as a straight line. Levels have Kumagai and Oba's correction (Phys. Rev. B 89, 195205), and count from that method's own band edges. The ions beyond the cell are added, as a second vibration that a point charge displaces, to the relaxation energies, Huang–Rhys factors, light, barriers and cross-sections. Cross-sections follow Alkauskas, Yan and Van de Walle (Phys. Rev. B 90, 075202), on each method's anharmonic curves. All take HSE06's electron–phonon coupling with the bands within 26 meV of the edge, uncorrected for the cell's charge, and a point charge's Sommerfeld factor at HSE06's harmonic mean mass. That analysis is by our own code. There is no spin–orbit coupling, dispersion term, vibrational entropy or narrowing of the gap by vibrations.", "lab_check": {"result": "This kind missed most of the marks that were set before it was compared with measurements. Only its levels passed. The figures are HSE06's, mostly for Si, Ge and GaN, and no gate oxide or silicon nitride was checked.", "levels": "Passed in HSE06 and DD-r²SCAN, and missed in the other two. 55 of 57 were found, and missed by 0.13 eV on average (10% of the gap), and by up to 0.67. DD-r²SCAN's missed by 0.13, HISS's by 0.18 and r²SCAN's by 0.28. Differences within a host missed by 0.14 eV, which is 90% of their mean size, though those over 0.2 eV had the right sign in 93% of pairs. The only three in oxides (Ga₂O₃ and ZnO) were all about 0.4 eV too shallow (34 to 71% of their depth). HSE06's gaps of GaN and AlN are 8% too narrow, and the other hybrids' 5 to 16% too wide. Oxides' gaps may be further off.", "relaxation_energies": "Missed. 20 were too large by 0.17 eV on average (53% of the measured mean), as an offset and not a factor, and the other hybrids' were larger still. In GaN about 0.07 eV of that comes from how the measured ones are defined. Changes within a host were good to 28%, and those over 0.1 eV had the right sign in 96% of pairs. Ten phonon energies were 37% too low, largely as they leave out the ions beyond the cell.", "light": "Missed. All 16 energies were too low, by 0.45 eV on average (17%; DD-r²SCAN's missed by 12% and HISS's by 11%) and by up to 1.3 in ZnO, though changes over 0.2 eV within a host all had the right sign. Ten widths in GaN were within 11% on average, but their order was unreliable.", "cross_sections": "Missed badly. 30 of 44 got a value. The 16 that release under three times their relaxation energy were off by a median factor of 10, and by up to 10⁵. The other 14 were off by a median factor of about 6,000, and by up to 10¹⁰ or more, nearly all too low, as were all 7 at attractive centres.", "barriers": "Missed. The cross-sections' own had a value for only 11, which missed by 0.02 eV on average, or as much as their size. Of the 16 classical barriers on the curves, 8 were under 0.1 eV, and the rest were 0.12 to 2.3 eV. So a high barrier or a small cross-section here doesn't show that the real capture is slow."}, "known_error": "A random sample, of 69 levels of 25 defects, was repeated in HSE06 in a cell about twice as large, at one k-point. In gaps over 2 eV the levels moved by 0.3% of the gap on average, the relaxation energies by 1.5% of their mean and the barriers by 5% of theirs. In narrower gaps those were 1.3%, 7% and 27%, the last mostly in a few cases. Cross-sections typically moved under twofold, but at worst by over 10⁵ (in Ge). By the later, fuller set of those repeats, about one in nine distances between the minima, and one in seven Huang–Rhys factors, moved by 10% or more. Searching 26 crossings in all coordinates changed their barriers by about 20% of their mean, and lowered 5 by over 0.1 eV. In a small cell, VASP's HSE06 repeated 172 sums of the two relaxation energies to 0.3% of their mean in the wider gaps, and to 0.5% in the narrower. In one more it ended in another electronic state, and was 55% higher. A barrier that rests on an extended curve is rough. Searching 47 defects again, with three times the random moves, found a state that was over 0.1 eV lower at 5 of their 154 stable charges (3%), all in oxides.", "definitions": "Q is the mass-weighted distance along the straight line from the higher charge's minimum (x = 0) to the lower's (x = 1). A charge's relaxation energy is its energy at the other's structure above its own minimum. Its phonon energy is from the cell's curvature along Q about that minimum, and its Huang–Rhys factor counts the phonons in its relaxation. A barrier on the curves is the least classical energy at which the two states meet, with the carrier at its band's edge. Tunnelling or a crossing off the line can make a real activation energy far lower, and a repulsive centre's field adds to it. Marcus's is (released − λ)²/4λ, for the mean relaxation energy λ, where the two are within twofold. A capture is inverted if it releases more than the final charge's relaxation energy. Light's energies are vertical ones, between the level and that band's edge. They're given where they lie in the gap and both charges keep the carrier on the defect, and don't show that it glows. A width is at half height, for a Gaussian. It takes one vibration along the line for all those in the cell, and so is narrower than they would give wherever soft and stiff ones both take part. A cross-section is for direct capture by many phonons alone, into one final structure, and is the coefficient over √(3kT/m), with the density-of-states mass. It leaves out capture through excited or hydrogen-like states, other vibrations, Auger capture and light, so a real one can be far larger. The carrier is taken to be in its band, though many oxides trap holes by themselves. A host's atom between the sites, with an empty site beside it, has sometimes just swung aside by about 1 Å, with its bonds whole. A small v is a vacancy.", "notes_with_values_in_HSE06_unless_they_name_another_method": ["Some of these results are doubtful; see the notes after them."], "band_gap_eV": {"HSE06": 3.14, "DD-r²SCAN": 3.5, "HISS": 3.68, "r²SCAN": 2.61}, "level_above_valence_band_eV": {"HSE06": 1.85, "DD-r²SCAN": 2.01, "HISS": 2.13, "r²SCAN": 1.53}, "distance_between_the_minima_u½Å": {"HSE06": 0.79, "DD-r²SCAN": 0.79, "HISS": 0.8, "r²SCAN": 0.76}, "longest_move_of_an_atom_Å": {"HSE06": 0.07, "DD-r²SCAN": 0.07, "HISS": 0.06, "r²SCAN": 0.07}, "part_of_each_relaxation_energy_from_ions_beyond_the_cell_eV": 0.09, "states": [{"charge": 0, "net_spin_μB": 1, "structure_in_HSE06": "One Al lies on a 4-fold site of C, with 4 Si at 2.19 to 2.26 Å.", "relaxation_energy_eV": {"HSE06": 0.36, "DD-r²SCAN": 0.36, "HISS": 0.41, "r²SCAN": 0.33}, "phonon_energy_meV": {"HSE06": 59, "DD-r²SCAN": 61, "HISS": 63, "r²SCAN": 59}, "Huang_Rhys_factor": {"HSE06": 5.2, "DD-r²SCAN": 5.3, "HISS": 5.7, "r²SCAN": 4.8}}, {"charge": -1, "net_spin_μB": 0, "structure_in_HSE06": "One Al lies on a 4-fold site of C, with 4 Si at 2.18 to 2.20 Å.", "relaxation_energy_eV": {"HSE06": 0.37, "DD-r²SCAN": 0.38, "HISS": 0.42, "r²SCAN": 0.34}, "phonon_energy_meV": {"HSE06": 62, "DD-r²SCAN": 63, "HISS": 67, "r²SCAN": 61}, "Huang_Rhys_factor": {"HSE06": 5.2, "DD-r²SCAN": 5.3, "HISS": 5.7, "r²SCAN": 4.8}}], "electron_capture": {"reaction": "Al_C(0) + e⁻ → Al_C(-1)", "centre": "neutral", "energy_released_eV": {"HSE06": 1.29, "DD-r²SCAN": 1.49, "HISS": 1.55, "r²SCAN": 1.08}, "Marcus's_barrier_eV": {"HSE06": 0.6, "DD-r²SCAN": 0.85, "HISS": 0.78, "r²SCAN": 0.43}, "emitted_light_eV": {"HSE06": 0.93, "DD-r²SCAN": 1.11, "HISS": 1.13, "r²SCAN": 0.75}, "its_width_at_0_K_eV": {"HSE06": 0.39, "DD-r²SCAN": 0.4, "HISS": 0.42, "r²SCAN": 0.37}, "absorbed_light_that_frees_the_carrier_eV": {"HSE06": 1.65, "DD-r²SCAN": 1.85, "HISS": 1.95, "r²SCAN": 1.41}, "doubts_on_the_cross_section": "In HSE06 the capture releases over three times its relaxation energy, where one vibration gives far too little, and other routes usually take over.", "direct_multiphonon_cross_section_at_300_K_cm²": {"HSE06": 6.5e-20, "DD-r²SCAN": 4.3e-21, "HISS": 6.8e-21, "r²SCAN": 5.9e-19}, "its_range_among_the_hybrids_in_decades": 1.2, "in_HSE06": {"coupling_eV_per_u½Å": 0.012, "coupling_taken_at": "Al_C(-1)", "Sommerfeld_factor_at_300_K": 1.0, "coefficient_at_300_K_cm³_per_s": 1.3e-12, "cross_section_cm²": {"150 K": 5.6e-20, "450 K": 1.1e-19}, "its_activation_energy_near_300_K_eV": 0.02}}, "hole_capture": {"reaction": "Al_C(-1) + h⁺ → Al_C(0)", "centre": "attractive", "energy_released_eV": {"HSE06": 1.85, "DD-r²SCAN": 2.01, "HISS": 2.13, "r²SCAN": 1.53}, "barrier_rests_on_an_extended_curve_in": "HSE06, DD-r²SCAN, HISS and r²SCAN", "Marcus's_barrier_eV": {"HSE06": 1.54, "DD-r²SCAN": 1.83, "HISS": 1.8, "r²SCAN": 1.08}, "emitted_light_eV": {"HSE06": 1.49, "DD-r²SCAN": 1.65, "HISS": 1.73, "r²SCAN": 1.2}, "its_width_at_0_K_eV": {"HSE06": 0.37, "DD-r²SCAN": 0.38, "HISS": 0.4, "r²SCAN": 0.36}, "absorbed_light_that_frees_the_carrier_eV": {"HSE06": 2.21, "DD-r²SCAN": 2.39, "HISS": 2.55, "r²SCAN": 1.86}, "doubts_on_the_cross_section": "In HSE06 the capture releases over three times its relaxation energy, where one vibration gives far too little, and other routes usually take over. An attractive centre often captures much faster through its hydrogen-like states.", "direct_multiphonon_cross_section_at_300_K_cm²": {"HSE06": 6.1e-22, "DD-r²SCAN": 3.6e-23, "HISS": 2.8e-23, "r²SCAN": 8.1e-20}, "its_range_among_the_hybrids_in_decades": 1.3, "in_HSE06": {"coupling_eV_per_u½Å": 0.037, "coupling_taken_at": "Al_C(0)", "Sommerfeld_factor_at_300_K": 13.0, "coefficient_at_300_K_cm³_per_s": 5.6e-15, "cross_section_cm²": {"150 K": 6.1e-22, "450 K": 1.3e-21}, "its_activation_energy_near_300_K_eV": 0.03}}, "agreement_between_methods": {"the_level_lies": {"in the gap's upper half": "HSE06, DD-r²SCAN, HISS and r²SCAN"}, "the_lower_barrier_on_the_curves_is": {"the electron's": "HSE06, DD-r²SCAN, HISS and r²SCAN"}, "the_electron's_capture_is": {"inverted": "HSE06, DD-r²SCAN, HISS and r²SCAN"}, "the_hole's_capture_is": {"inverted": "HSE06, DD-r²SCAN, HISS and r²SCAN"}, "range_of_λ_among_the_hybrids_as_percent_of_its_mean": 14}, "atoms_in_HSE06": {"orbital_that_takes_the_carrier": "By Löwdin's projections at x = 0.5 and one k-point, which can make like atoms differ, it has 25% on Al1 (mostly p), 25% on Si4 (mostly p), 9% on Si3 (mostly p) and 5% on C2 (mostly p), and 7% on the half of the atoms that is furthest from the defect.", "bonds_and_near_distances_that_change_most_Å_from_0_to_-1": ["Si4–Al1 2.262 → 2.176", "C2–Si6 1.886 → 1.840", "C4–Si4 1.849 → 1.887", "Si4–C3 1.851 → 1.885", "C3–Si7 1.875 → 1.842", "Si5–C1 1.871 → 1.840"], "columns": "atom | place at x = 0, in Å from the defect's middle | move to x = 1, in Å | moments at x = 0 and 1, in μB | Bader charges likewise", "nearest_atoms": ["Al1 | 0.00 0.00 0.00 | 0.01 0.04 0.03 | 0.21 0.00 | 1.94 2.00", "Si1 | -1.80 -0.97 0.78 | 0.04 -0.02 -0.02 | 0.03 0.00 | 1.51 1.48", "Si2 | 0.02 0.05 -2.20 | 0.00 -0.01 0.03 | 0.01 0.00 | 1.51 1.51", "Si3 | 1.83 -0.93 0.79 | -0.04 -0.04 -0.03 | 0.09 0.00 | 1.60 1.48", "Si4 | 0.05 2.12 0.80 | -0.02 -0.03 -0.03 | 0.23 0.00 | 1.89 1.48", "C1 | 1.59 -2.65 0.03 | 0.02 -0.05 0.00 | 0.04 0.00 | -2.82 -2.87", "C2 | -1.53 2.73 0.02 | -0.03 0.05 0.00 | 0.06 0.00 | -2.82 -2.87", "C3 | 1.60 2.76 0.02 | 0.01 0.04 0.00 | 0.04 0.00 | -2.84 -2.86", "Si5 | 3.11 -3.53 0.66 | 0.00 -0.01 0.00 | 0.02 0.00 | 2.86 2.88", "Si6 | -1.53 4.51 0.65 | 0.00 0.00 0.00 | 0.02 0.00 | 2.86 2.88", "Si7 | 1.57 4.52 0.65 | 0.00 0.00 0.00 | 0.02 0.00 | 2.87 2.88"]}, "curves_in_HSE06": {"columns": "x | Q in u½Å | the cell's energy in eV above its own minimum, of Al_C(0) | of Al_C(-1). Brackets mark a point that the curve leaves out, as one charge's electrons are changing their state there or before it, and a dash one that wasn't obtained.", "points": ["-3.31 | -2.61 | 2.561 | 4.175", "-2.37 | -1.87 | 1.383 | 2.758", "-1.53 | -1.21 | 0.590 | 1.634", "-0.73 | -0.57 | 0.137 | 0.796", "0.00 | 0.00 | 0.000 | 0.277", "0.25 | 0.20 | 0.017 | 0.157", "0.50 | 0.40 | 0.067 | 0.071", "0.75 | 0.59 | 0.150 | 0.018", "1.00 | 0.79 | 0.267 | 0.000", "1.70 | 1.35 | (0.567) | 0.146", "2.42 | 1.91 | – | 0.609", "3.14 | 2.48 | – | 1.408", "3.88 | 3.06 | – | 2.608"]}, "host_crystal": {"primitive_cell_Å": ["3.0779 0.0000 0.0000", "-1.5390 2.6655 0.0000", "0.0000 0.0000 10.0772"], "supercell_matrix": [[0, 4, 0], [2, -1, -1], [-5, -2, 0]], "nearest_image_Å": 12.3, "means_over_directions_in_r²SCAN": {"optical_permittivity": 6.64, "static_permittivity": 10.0, "mean_longitudinal_optical_phonon_meV": 121}, "masses_of_one_band_and_valley_in_HSE06": {"electron": {"density_of_states": 0.35, "harmonic_mean": 0.34}, "hole": {"density_of_states": 1.6, "harmonic_mean": 0.68}}}, "notes_on_the_results": {"notes_with_values_in_HSE06_unless_they_name_another_method": ["The search for starts, in HSE06 or r²SCAN, met a state well under its own lowest Al_C(0), at this charge or another, in which the host had rearranged further or another defect had formed. That state wasn't taken as a start.", "This Al_C(-1) lies 0.04 eV above the lowest that was found at that charge, which lies on the quasi-cubic site of C. The level between the two charges' lowest states, which needs a change of site, is at 1.81 eV from the valence band's edge.", "The search for starts, in HSE06 or r²SCAN, met a state well under its own lowest Al_C(-1), at this charge or another, in which the host had rearranged further or another defect had formed. That state wasn't taken as a start."]}, "run_times": ["HSE06 relaxation and search for lower electronic states in our DFT code, 3 runs (160 atoms): 21 to 35 s each on one H100.", "HSE06 in our DFT code: both charges' relaxations, the points of both curves, and the searches for lower electronic states (160 atoms): 186 s on one H100.", "HSE06 relaxation of the perfect supercell, and band edges in the primitive cell, in our DFT code (160 atoms): 12 s on one H200.", "HSE06 electron–phonon couplings with the band edges in our DFT code (160 atoms): 111 s on one H100.", "DD-r²SCAN in our DFT code: both charges' relaxations, the points of both curves, and the searches for lower electronic states (160 atoms): 228 s on one H100.", "DD-r²SCAN relaxation of the perfect supercell, and band edges in the primitive cell, in our DFT code (160 atoms): 15 s on one H100.", "HISS in our DFT code: both charges' relaxations, the points of both curves, and the searches for lower electronic states (160 atoms): 216 s on one H100.", "HISS relaxation of the perfect supercell, and band edges in the primitive cell, in our DFT code (160 atoms): 33 s on one H200.", "r²SCAN in our DFT code: both charges' relaxations, the points of both curves, and the searches for lower electronic states (160 atoms): 1,678 s on 32 vCPUs (Intel Xeon).", "r²SCAN relaxation of the perfect supercell, and band edges in the primitive cell, in our DFT code (160 atoms): 17 s on 32 vCPUs (AMD EPYC)."]}